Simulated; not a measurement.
{"step": "Ti(CH3CH(CH3)O)2(NH)* → Ti(CH3CH(CH3)OH)(CH3CH(CH3)O)N*", "face": "TiN(100)", "about": "Part of a network of reactions for the thermal atomic layer deposition of TiN on itself. The slab was cut from the crystal at rev-vdW-DF2's lattice (a = 4.230 Å), and is 6.4 Å thick, with its lowest 50% of atoms held and N and Ti outermost. In rev-vdW-DF2 it had the lowest surface energy of 6 endings with the film's own formula, of 6 low-index faces that aren't polar, each in its smallest cell. In rev-vdW-DF2's tests of this slab with Cl, CO and an adatom, a finer k-mesh than the energies' moved an energy of adsorption by up to 0.03 eV (1.4%), a wider cell (where the site was the same) by 0.010 eV (0.5%), and more held layers by 0.12 eV (6.2%), where the percentages are of those energies' mean size. Its low work function can bring the program's warning of density in the vacuum, but 7.5 Å more vacuum moved the energies of NH₃, NH₂ and Br by under 0.001 eV (0.1% of their binding). Vibrations are taken on a rigid slab, so by the reduced mass the stretch of a bond to one of its N, other than H's, can be a quarter or more too low.", "method": "Plane-wave PAW DFT in our DFT code. rev-vdW-DF2 made the structures and vibrations, from starts that learned potentials proposed, and r²SCAN+rVV10, optB88-vdW and RPBE are single points on those structures. optB88-vdW is close kin to rev-vdW-DF2, so their agreement shows little, and RPBE has no dispersion, so it binds large fragments too weakly. A star marks what is adsorbed. Each fragment is alone in its cell on a clean face, where a film that grows is crowded and rough. Energies are electronic, with no zero-point energy unless they say so. The slab is Ti60N60, with its lowest 60 atoms held, in a cell of 1.34 nm² by 25 Å, with a dipole correction. Its k-mesh is 2×2 shifted for structures and 2×2 shifted for energies, which are extrapolated from a Gaussian smearing of 0.2 eV. Each energy had a search for lower electronic states. rev-vdW-DF2's also tested for a magnet, and the other methods have spin only where it found one. Wavenumbers are with the slab held still, so by the reduced mass the stretch of a bond to one of its atoms is too low, by up to about half where that atom is much the lighter. Reactants and products are each at their lowest found, and apart, from runs that aren't among those timed here. Atoms count as bonded within 1.22 times the sum of their covalent radii plus 0.1 Å, and hollows of different stacking aren't told apart.", "search": "The learned potential PET-MAD began 18 scans and 40 guesses with the bonds half made, and refined the lowest, which it also tried at 24 other places. Another learned potential climbed from 32 copies of the lowest tops. DFT tried 4 of the lowest paths, and a lower one may exist. Moves between sites and conformers are taken to be faster than the step. One calculator jumped between all these structures, which is the likely cause of any warning on its trajectory's energy.", "known_errors": ["Against 15 barriers of small molecules on Ru, Rh, Ir and NiAl, derived from measurements (three are those of functionals that match molecular beams, one of them RPBE), the mean absolute error was 0.41 eV (46% of the mean size) in rev-vdW-DF2, 0.50 (55%) in r²SCAN+rVV10, 0.35 (39%) in optB88-vdW and 0.16 (18%) in RPBE. On average rev-vdW-DF2 put the 7 from the gas 0.56 eV (77%) too low, the 5 splittings on the surface 0.29 eV (31%) too low and the 3 recombinations 0.28 eV (22%) too high. In rev-vdW-DF2, 29 differences between them of over 0.2 eV (0.87 on average) were 58% off, and 86% had the right sign. So rev-vdW-DF2 missed our pass mark (0.2 eV and 25%, with differences under 50% off and 85% right in sign). RPBE met it. Trends between faces are barely tested. No measured case had a halogen, a precursor or a large ligand, or was on Mo or a silicide.", "In all 26 whole reactions that were checked against tabulated enthalpies (of metal halides, carbonyls and RuO₄), all four methods put the way from the gaseous precursor to the film too far uphill, by a mean 1.6 to 1.9 eV a molecule (47% to 57% of the mean size). Their spread doesn't show this error, and how it's shared among the steps is unknown.", "A random 162 steps were searched again on PET-MAD alone, about three times as hard and from another seed. In rev-vdW-DF2 its top was over 0.1 eV lower (about 14% of a typical barrier) in 24, and that much higher in 11. Only 10 of the lower ones were converged saddles that lead to the products, and those were at most 0.5 eV lower.", "As a test of the program alone, VASP made r²SCAN+rVV10 single points on the same structures for 1099 steps of smaller fragments without spin. Its barriers differed from our DFT code's by a mean 0.004 eV (0.6% of their mean size), and by at most 0.03."], "outcome": "The top is a saddle that was converged on DFT's forces, with a negative curvature along its mode. DFT relaxations from its two sides gave the structures before and after it. Those could stop at 0.05 eV/Å, so either may be a shelf and no true minimum.", "top_above_the_reactants_eV": {"rev-vdW-DF2": 1.89, "r²SCAN+rVV10": 2.0, "optB88-vdW": 1.94, "RPBE": 1.92, "range": "0.11 eV, 6% of their mean size (0.11 eV without RPBE)"}, "reaction_energy_eV": {"rev-vdW-DF2": 1.6, "r²SCAN+rVV10": 1.72, "optB88-vdW": 1.64, "RPBE": 1.47, "range": "0.25 eV, 16% of their mean size (0.12 eV without RPBE)", "signs": "agree"}, "rates": {"about": "By transition-state theory, at kT/h over the highest in free energy of the top and the two sides, with no tunnelling, diffusion or count of equivalent paths. Where two fragments meet, a constant is per site, and is to be multiplied by both coverages. The adsorbate's atoms vibrate harmonically on a rigid slab, with imaginary modes and those under 50 cm⁻¹ raised to that, which understates the entropy of what is loosely bound.", "°C": [200, 300, 400], "forward": {"rev-vdW-DF2_zero_point_change_to_the_top_eV": -0.05, "rev-vdW-DF2_prefactor_over_the_top_at_300_°C_per_s": "1.9e+12", "log10_rate_constant_per_s": {"rev-vdW-DF2": [-7.3, -3.9, -1.5], "r²SCAN+rVV10": [-8.5, -4.9, -2.3], "optB88-vdW": [-7.8, -4.3, -1.9], "RPBE": [-7.6, -4.2, -1.7], "range": [1.2, 1.0, 0.8], "range_without_RPBE": [1.2, 1.0, 0.8]}}, "backward": {"rev-vdW-DF2_zero_point_change_to_the_top_eV": -0.09, "rev-vdW-DF2_prefactor_over_the_top_at_300_°C_per_s": "3.1e+12", "log10_rate_constant_per_s": {"rev-vdW-DF2": [10.3, 10.8, 11.0], "r²SCAN+rVV10": [10.4, 10.8, 11.1], "optB88-vdW": [10.2, 10.6, 11.0], "RPBE": [8.6, 9.3, 9.8], "range": [1.8, 1.5, 1.3], "range_without_RPBE": [0.2, 0.2, 0.1]}}}, "in_rev-vdW-DF2": {"apart": {"Ti(CH3CH(CH3)O)2(NH)*": "Ti to 1 N and 4 Ti; O to 1 Ti (×2); N to 1 Ti", "Ti(CH3CH(CH3)OH)(CH3CH(CH3)O)N*": "Ti to 1 N and 4 Ti; O to 1 Ti; N to 1 Ti"}, "along_the_path": {"before": {"eV_against_the_top_on_the_structures_mesh": -1.79, "parting_N24–H25_Å": 1.02, "forming_O12–H25_Å": 3.7, "bonded": "Ti to 1 N and 4 Ti; O to 1 Ti (×2); N to 1 Ti"}, "top": {"eV_against_the_top_on_the_structures_mesh": 0.0, "parting_N24–H25_Å": 1.56, "forming_O12–H25_Å": 1.11, "bonded": "Ti to 1 N and 4 Ti; O to 1 Ti (×2); N to 1 Ti"}, "after": {"eV_against_the_top_on_the_structures_mesh": -0.03, "parting_N24–H25_Å": 2.05, "forming_O12–H25_Å": 1.0, "bonded": "Ti to 1 N and 4 Ti; O to 1 Ti (×2); N to 1 Ti"}}, "at_the_top": {"bonds_to_the_slab_Å": {"Ti1–N(s)": [1.94], "Ti1–Ti(s)": [2.78, 2.86, 3.13, 3.18], "O12–Ti(s)": [2.25], "O23–Ti(s)": [2.19], "N24–Ti(s)": [1.97]}, "own_bonds_Å": {"C2–C6": 1.52, "C6–C8": 1.52, "Ti1–O12": 2.24, "C6–O12": 1.45, "C13–C17": 1.52, "C17–C19": 1.52, "Ti1–O23": 1.94, "C17–O23": 1.43, "Ti1–N24": 1.76, "Ti1–H25": 2.03}, "bader_charge_e": -0.4, "bader_charges_e": {"Ti1": 1.67, "C2": 0.01, "C6": 0.47, "C8": 0.02, "O12": -1.18, "C13": -0.0, "C17": 0.52, "C19": 0.02, "O23": -1.17, "N24": -1.27}, "work_function_eV": {"clean": 3.18, "with_it": 2.68}, "d_band_centre_of_the_bonded_atoms_when_clean_eV": 0.79, "largest_move_of_a_slab_atom_Å": 0.28, "wavenumbers_cm-1": "542i 43 47 51 59 71 83 126 142 157 170 180 204 229 230 239 275 277 324 330 373 398 446 459 498 503 547 633 781 817 826 893 895 911 914 916 940 1086 1096 1105 1115 1129 1147 1162 1287 1297 1304 1312 1334 1347 1353 1361 1419 1425 1431 1433 1437 1442 1450 1458 1876 2820 2916 2916 2928 2929 2934 2987 2993 2996 2997 3002 3009 3014 3016", "structure_Å": "Ti1 0.00 0.00 1.98; C2 1.70 -1.88 4.44; H3 0.71 -2.28 4.18; H4 1.58 -0.86 4.85; H5 2.12 -2.52 5.22; C6 2.60 -1.86 3.21; H7 2.68 -2.88 2.79; C8 3.98 -1.30 3.49; H9 4.60 -1.34 2.58; H10 3.92 -0.26 3.83; H11 4.49 -1.90 4.26; O12 1.96 -1.08 2.17; C13 -1.44 1.88 4.28; H14 -1.44 0.93 4.84; H15 -0.40 2.14 4.00; H16 -1.83 2.67 4.95; C17 -2.31 1.75 3.04; H18 -2.29 2.73 2.50; C19 -3.75 1.39 3.38; H20 -4.20 2.16 4.02; H21 -3.79 0.43 3.90; H22 -4.35 1.32 2.46; O23 -1.77 0.76 2.16; N24 1.17 1.32 2.06; H25 2.01 0.03 2.27; Ti(s) -1.83 0.90 -0.03; Ti(s) -1.07 -2.11 -0.14; Ti(s) 1.95 -1.35 -0.06; Ti(s) 1.22 1.67 0.12; N(s) 0.05 -0.23 0.05"}}, "run_times": ["a search for a fragment's poses with the learned potential PET-MAD (145 atoms): 1,170 s on 16 vCPUs (Intel Xeon).", "a search for a step's saddles with the learned potential PET-MAD (145 atoms): 1,628 s on 16 vCPUs (AMD EPYC).", "rev-vdW-DF2 search for a saddle and its ends in our DFT code, with the learned potential PET-MAD choosing the steps, 2 runs (145 atoms): 673 to 4,775 s each on 16 vCPUs (AMD EPYC, Intel Xeon).", "rev-vdW-DF2 relaxation of a slab in our DFT code (120 atoms): 53 s on 16 vCPUs (AMD EPYC).", "rev-vdW-DF2 single point on a slab in our DFT code, with a search for lower electronic states, 3 runs (120 to 145 atoms): 85 to 1,427 s each on 16 vCPUs (AMD EPYC, Intel Xeon).", "r²SCAN+rVV10 single point on a slab in our DFT code, with a search for lower electronic states, 2 runs (120 to 145 atoms): 297 to 375 s each on 16 vCPUs (Intel Xeon).", "optB88-vdW single point on a slab in our DFT code, with a search for lower electronic states, 2 runs (120 to 145 atoms): 63 s each on 16 vCPUs (AMD EPYC).", "RPBE single point on a slab in our DFT code, with a search for lower electronic states, 2 runs (120 to 145 atoms): 45 to 47 s each on 16 vCPUs (AMD EPYC, Intel Xeon).", "searches for saddles and their ends with a learned potential, and not DFT (145 atoms): 24 s on one shared H100.", "rev-vdW-DF2 force constants of an adsorbate by finite differences in our DFT code, 5 runs (145 atoms): 620 to 1,111 s each on 16 vCPUs (AMD EPYC)."]}